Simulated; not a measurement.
{"formula": "ZnIn2O4", "space_group": "Fd-3m", "property": "Seebeck coefficient against doping and temperature", "of": {"carriers": "holes"}, "method": {"name": "Boltzmann equation at a constant relaxation time, on r²SCAN's bands with spin–orbit coupling", "program": "The DFT code and BoltzTraP2 26.3.1", "known_error": "In our only tests with gaps over 1 eV in r²SCAN, on three oxides and TiCoSb, whose gaps reach 2.2 eV, it fell short of all 14 measured coefficients, typically by a third."}, "notes": ["BoltzTraP2 interpolated the bands from 85 k-points that symmetry leaves distinct, and misses further points near the edges by about 3 meV.", "Each mass is that of one parabolic band with as many holes and the same conductivity or Seebeck coefficient.", "While one sign of carrier conducts, the coefficient depends on how the relaxation time changes with energy, and not on its length. The second set of values has scattering in proportion to the density of states, which in doped crystals missed measurements by more, nearly always falling short, and sometimes had the wrong sign.", "Doping only moves the Fermi level in the static crystal's bands, which is crude at 10²¹ per cm³. Phonon drag and polarons are left out, and whether the crystal can be so doped or so heated isn't calculated.", "The remaining notes are on the crystal's structure and ground state.", "The gap of an oxide of Zn, Cd, In or tetravalent Sn in r²SCAN is often half the real one."], "caution": "Some of these results are doubtful; see the notes after them.", "values": {"net_doping_per_cm3": [1e+18, 1e+19, 1e+20, 1e+21], "seebeck_coefficient_microvolt_per_K": {"300 K": [863, 664, 466, 265], "600 K": [894, 696, 497, 297], "900 K": [919, 721, 522, 323]}, "seebeck_coefficient_with_scattering_by_density_of_states_microvolt_per_K": {"300 K": [898, 700, 501, 305], "600 K": [919, 720, 522, 321], "900 K": [902, 730, 532, 332]}, "conductivity_over_relaxation_time_1e18_per_ohm_m_s": {"300 K": [0.0052, 0.052, 0.52, 5.2], "600 K": [0.0048, 0.048, 0.48, 4.8], "900 K": [0.0045, 0.045, 0.45, 4.5]}, "fermi_level_below_the_valence_band_top_eV": {"300 K": [-0.2, -0.14, -0.08, -0.02], "600 K": [-0.45, -0.33, -0.21, -0.08], "900 K": [-0.7, -0.52, -0.34, -0.15]}, "conductivity_mass_in_electron_masses": {"300 K": [5.4, 5.4, 5.4, 5.4], "600 K": [5.9, 5.9, 5.9, 5.9], "900 K": [6.3, 6.3, 6.3, 6.3]}, "seebeck_mass_in_electron_masses": {"300 K": [17, 17, 17, 17], "600 K": [11, 11, 11, 11], "900 K": [9.0, 9.0, 9.0, 8.8]}, "highest_power_factor_over_relaxation_time_1e10_W_per_m_K2_s": {"300 K": 36, "600 K": 42, "900 K": 47}, "doping_at_that_power_factor_per_cm3": {"300 K": 1e+21, "600 K": 1e+21, "900 K": 1e+21}, "seebeck_coefficient_at_that_power_factor_microvolt_per_K": {"300 K": 265, "600 K": 297, "900 K": 323}, "gap_of_these_bands_eV": 1.92}, "structure": {"origin_choice": 2, "cell": {"a": 8.925}, "sites": [["Zn", "8a", 0.125, 0.125, 0.125], ["In", "16d", 0.5, 0.5, 0.5], ["O", "32e", 0.256, 0.256, 0.256]], "relaxed_in": "r²SCAN", "starting_structure": "a calculated one from the Materials Project"}, "ground_state": {"method": "r²SCAN", "program": "dft", "energy_above_hull_meV_per_atom": 33, "magnetic_order": "none"}, "notes_on_the_results": {"notes": ["The holes are so heavy that they may hop rather than move in bands, which the calculation assumes.", "The bands have a gap of 1.92 eV, against a gap of 1.92 eV without spin–orbit coupling.", "Within 0.3 eV of their top, the valence bands have maxima at L (4 valleys, shared by 2 bands), at Γ (one valley, shared by 2 bands, 0.02 eV lower), at Γ (one valley, shared by 3 bands, 0.15 eV lower), at Γ (one valley, 0.27 eV lower) and further off at other points. Valleys with a barrier of under 15 meV between them count as one.", "At 900 K and light doping, the undoped crystal's own electrons and holes shrink the second set's values, which then hang on the gap.", "The highest power factor is sought among the dopings of 10¹⁷ to 10²¹ per cm³ that give the coefficient the carriers' own sign, and leave the Fermi level within 0.5 eV of the gap. At 300, 600 and 900 K it is still rising at one of those limits.", "The remaining notes are on the crystal's structure and ground state.", "Learned potentials relaxed some other structures of this formula and put them higher, and DFT didn't calculate them, so one may still be lower."]}, "run_times": {"this_property": ["r²SCAN+SOC single point with band energies, 2 runs (14 atoms, 4×4×4 k-mesh): 12 s (bands at 16 k-points) and 24 s (bands at 77 k-points) on 4 vCPUs.", "r²SCAN+SOC single point with band energies (14 atoms, 4×4×4 k-mesh, bands at 28 k-points): 7 s on 16 vCPUs (AMD EPYC).", "BoltzTraP2, band interpolation and Boltzmann transport (14 atoms, 12 bands, 85 irreducible k-points): 8 s on 4 vCPUs (Intel Xeon).", "BoltzTraP2, band interpolation and search for valleys (14 atoms, 12 bands, 85 irreducible k-points): 5 s on 4 vCPUs (Intel Xeon).", "Together these used 5.1 vCPU-minutes."]}}